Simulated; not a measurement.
{"series": "Core levels of the products of the adsorption of oxidants on bare Si(100), with buckled dimers (p(2×2))", "what_changes": "the oxidant", "about": "These values are gathered from the members' own records, and the series may have further members that aren't given here. A pair of members is compared in the methods that have both. The methods disagree on it if two put it in opposite orders, each by more than any stated margin, and it's otherwise too close to tell if one is within that margin. Signs are counted likewise. A percentage is null where the mean size is within the margin. Agreement between methods doesn't show that they're right.", "quantities": [{"quantity": "O 1s binding energy from the clean face's vacuum level, in eV", "methods_and_checks": ["Plane-wave PAW DFT in VASP 6.6.1, as the difference of total energies with and without a core hole, corrected on a surface for the hole's periodic images. Each functional takes the same structure, which r²SCAN+rVV10 in our DFT code relaxed, mostly from a learned potential's proposal. Each element's binding energies are tied to one measured line, so the functionals' agreement on their size shows little, and it's their changes between members that test them. The runs have a frozen core, and on our test molecules r²SCAN's 2p shifts of Al, Si, P and S were on average 6 to 7% larger than all-electron PySCF's, by up to 0.6 eV, and some metals' were off by as large a share or more. A small shift whose initial- and final-state parts nearly cancel can be off by a larger one. A member with unlike atoms of an element gives the sort that its note names. Unless the quantity names an element, that atom can be of another element from one member to the next, as the one that binds comes first. Outside metals each face has its own zero, its vacuum level, so a change of binding energy between faces includes that of their potentials, and spectra wouldn't show it as it stands. Members can differ in their site and coverage, and their own records have the known errors."], "members": [{"member": "H2O2", "note": "1s of O in OH, bonded to H, and to Si of the surface", "r²SCAN": 537.07, "HSE06": 536.99, "PBEsol": 537.01}, {"member": "N2O", "note": "1s of O, bonded to 2 Si of the surface", "r²SCAN": 536.24, "HSE06": 536.15, "PBEsol": 536.23}], "agreement": {"margin": 0.1, "all methods": {"on_each_member's_sign": {"agree": 2, "disagree": 0}, "on_each_pair's_order": {"agree": 1, "disagree": 0}}, "HSE06 against r²SCAN": {"on_each_member's_sign": {"agree": 2, "disagree": 0}, "on_each_pair's_order": {"agree": 1, "disagree": 0}, "mean_difference": -0.085, "mean_absolute_difference_as_percent_of_the_mean_size": 0.0, "mean_absolute_difference_in_changes_between_members_as_percent_of_their_mean_size": 1.2}, "PBEsol against r²SCAN": {"on_each_member's_sign": {"agree": 2, "disagree": 0}, "on_each_pair's_order": {"agree": 1, "disagree": 0}, "mean_difference": -0.035, "mean_absolute_difference_as_percent_of_the_mean_size": 0.0, "mean_absolute_difference_in_changes_between_members_as_percent_of_their_mean_size": 6.0}}}, {"quantity": "shift of the named atom's line from the free molecule's, in eV", "methods_and_checks": ["Plane-wave PAW DFT in VASP 6.6.1, as the difference of total energies with and without a core hole, corrected on a surface for the hole's periodic images. Each functional takes the same structure, which r²SCAN+rVV10 in our DFT code relaxed, mostly from a learned potential's proposal. Each element's binding energies are tied to one measured line, so the functionals' agreement on their size shows little, and it's their changes between members that test them. The runs have a frozen core, and on our test molecules r²SCAN's 2p shifts of Al, Si, P and S were on average 6 to 7% larger than all-electron PySCF's, by up to 0.6 eV, and some metals' were off by as large a share or more. A small shift whose initial- and final-state parts nearly cancel can be off by a larger one. A member with unlike atoms of an element gives the sort that its note names. Unless the quantity names an element, that atom can be of another element from one member to the next, as the one that binds comes first. Outside metals each face has its own zero, its vacuum level, so a change of binding energy between faces includes that of their potentials, and spectra wouldn't show it as it stands. Members can differ in their site and coverage, and their own records have the known errors."], "members": [{"member": "H2O2", "note": "1s of O in OH, bonded to H, and to Si of the surface; counted from free H2O2's O bonded to H and O", "r²SCAN": -3.81, "HSE06": -3.91, "PBEsol": -3.96}, {"member": "N2O", "note": "1s of O, bonded to 2 Si of the surface; counted from free N2O's O bonded to N", "r²SCAN": -5.56, "HSE06": -5.53, "PBEsol": -5.59}], "agreement": {"margin": 0.1, "all methods": {"on_each_member's_sign": {"agree": 2, "disagree": 0}, "on_each_pair's_order": {"agree": 1, "disagree": 0}}, "HSE06 against r²SCAN": {"on_each_member's_sign": {"agree": 2, "disagree": 0}, "on_each_pair's_order": {"agree": 1, "disagree": 0}, "mean_difference": -0.035, "mean_absolute_difference_as_percent_of_the_mean_size": 1.4, "mean_absolute_difference_in_changes_between_members_as_percent_of_their_mean_size": 7.4}, "PBEsol against r²SCAN": {"on_each_member's_sign": {"agree": 2, "disagree": 0}, "on_each_pair's_order": {"agree": 1, "disagree": 0}, "mean_difference": -0.09, "mean_absolute_difference_as_percent_of_the_mean_size": 1.9, "mean_absolute_difference_in_changes_between_members_as_percent_of_their_mean_size": 6.9}}}, {"quantity": "shift from the substrate's own line, of a surface atom that the species has changed, in eV", "methods_and_checks": ["Plane-wave PAW DFT in VASP 6.6.1, as the difference of total energies with and without a core hole, corrected on a surface for the hole's periodic images. Each functional takes the same structure, which r²SCAN+rVV10 in our DFT code relaxed, mostly from a learned potential's proposal. Each element's binding energies are tied to one measured line, so the functionals' agreement on their size shows little, and it's their changes between members that test them. The runs have a frozen core, and on our test molecules r²SCAN's 2p shifts of Al, Si, P and S were on average 6 to 7% larger than all-electron PySCF's, by up to 0.6 eV, and some metals' were off by as large a share or more. A small shift whose initial- and final-state parts nearly cancel can be off by a larger one. A member with unlike atoms of an element gives the sort that its note names. Unless the quantity names an element, that atom can be of another element from one member to the next, as the one that binds comes first. Outside metals each face has its own zero, its vacuum level, so a change of binding energy between faces includes that of their potentials, and spectra wouldn't show it as it stands. Members can differ in their site and coverage, and their own records have the known errors."], "members": [{"member": "H2O2", "note": "2p3/2 of surface Si bonded to 3 Si, and to O of the species", "r²SCAN": 0.69, "HSE06": 0.69, "PBEsol": 0.62}, {"member": "N2O", "note": "2p3/2 of surface Si bonded to 2 Si, and to O of the species; its own record has a doubt. Its energy was slow to settle, probably as electrons drifted into a level that the hole pulls down, so every functional's value may include some or all of that transfer.", "HSE06": 1.28, "PBEsol": 1.04}]}]}